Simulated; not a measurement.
{"material": "amorphous Zr₄₈Ta₂₅Si₁₆Y₁₁ oxide", "family": "amorphous high-κ oxides", "design": {"base": "Zr", "second": "Y", "second_percent": 11, "third": "Ta", "third_percent": 25, "fourth": "Si", "fourth_percent": 16, "nitrogen": 0}, "nominal_atomic_percent": {"O": 67.43, "Si": 5.21, "Ta": 8.14, "Y": 3.58, "Zr": 15.64}, "method": "The learned potential PET-MAD-S 1.6 cooled 6 melts of about 101 atoms (starting temperature 3800 to 4500 K) at 83 to 99 K/ps, with its pressure corrected to DFT's, to 45% of their starting temperature, and then to 300 K in a few ps. r²SCAN+rVV10 then relaxed each glass's atoms and volume at 0 K. Springs kept the hot anions from pairing. So fast a quench leaves more disorder than a real glass has, and the composition may really crystallise or unmix. VASP then calculated the cells in r²SCAN+rVV10 at one k-point, without spin. A cell counts as relaxed if no force is over 0.15 eV/Å. A learned potential proposes how the ions follow a strain or a field, and directions in which it slides are pinned. That can leave one cell's modulus a fifth too high. The moduli are Voigt's averages, an upper bound. Neighbours are counted within 1.32 times the cation's usual distance to its three nearest anions, and their means are over the cations. The mean bond length averages each kind of bond's median. The formation energy is from the elements' crystals and molecules, whose runs had their own cutoff and k-meshes, with no correction. The electrons' responses are plain r²SCAN's. The spectrum is of independent electrons on a finer mesh, with the empty bands raised by HSE06's shift. Tauc's line is fitted where α is 30,000 to 200,000 per cm, and no gap is given where it ends well below the cells' lowest transitions. The index is at 633 nm, from ε∞ in a finite field, with that spectrum's dispersion.", "check_against_measurements": {"summary": "Against measurements on dense films and bulk glasses of oxides and oxynitrides, this method's mean error, and its root-mean-square error in a change, were: density 1% low and 5% (45 cases); Young's modulus 18% low and 21% (29 cases); index 1% high and 3% (34 cases); dielectric constant κ 3% low and 37% (76 cases); Tauc gap 13% low and 23% (31 cases, and 1 with no value). Over amorphous materials of all sorts, they were 1% high and 2% for 50 bond lengths, and 1% high and 13% for 53 coordination numbers. No formation energy or thermal conductivity was compared.", "properties": {"density": {"bar": "met", "least_change_taken_as_resolved": "12%"}, "Young's modulus": {"bar": "missed, with an error in a change of 21% (23% among films), against a bar of 11% and 64% for predicting no change", "least_change_taken_as_resolved": "26%"}, "refractive index": {"bar": "missed, with an error in a change of 4.1% among films, against a bar of 3.5% and 19% for predicting no change", "least_change_taken_as_resolved": "7%"}, "dielectric constant κ": {"bar": "missed, with an error in a change of 37% (45% among films), against a bar of 15% and 90% for predicting no change", "least_change_taken_as_resolved": "57%"}, "Tauc gap": {"bar": "missed, with an error in a change of 23%, against a bar of 9% and 39% for predicting no change", "least_change_taken_as_resolved": "26%"}, "mean bond length": {"bar": "missed, with an error in a change of 2.7% among films, against a bar of 2% and 22% for predicting no change", "least_change_taken_as_resolved": "4%"}, "mean coordination number": {"bar": "missed, with an error in a change of 13% (15% among films), against a bar of 10% and 69% for predicting no change", "least_change_taken_as_resolved": "17%"}}}, "known_limit": "In the comparison with measurements, five of nine films with much La or Zr had a calculated κ of 1.6 to 1.8 times the measured one, though two of LaLuO₃ had a third too little. So a rise in κ that comes from adding either may not be real.", "density_g_per_cm3": {"mean": 5.701, "standard_error": 0.07, "cells": 6}, "youngs_modulus_gpa": {"mean": 106.563, "standard_error": 7.647, "cells": 6}, "refractive_index": {"mean": 2.034, "standard_error": 0.014, "cells": 4}, "static_dielectric_constant": {"mean": 18.062, "standard_error": 0.967, "cells": 4}, "tauc_gap_ev": {"mean": 5.052, "standard_error": 0.063, "cells": 4}, "mean_coordination": {"mean": 5.949, "standard_error": 0.068, "cells": 6}, "mean_bond_length_angstrom": {"mean": 2.06, "standard_error": 0.004, "cells": 6}, "formation_energy_ev_per_atom": {"mean": -3.393, "standard_error": 0.01, "cells": 6}, "reuss_lower_bound_on_youngs_modulus_gpa": 90.948, "neighbours": {"O": {"Si": {"number": 0.307, "median_distance_angstrom": 1.633}, "Ta": {"number": 0.715, "median_distance_angstrom": 1.979}, "Y": {"number": 0.366, "median_distance_angstrom": 2.302}, "Zr": {"number": 1.485, "median_distance_angstrom": 2.128}}, "Si": {"O": {"number": 4.065, "median_distance_angstrom": 1.633}}, "Ta": {"O": {"number": 5.86, "median_distance_angstrom": 1.979}}, "Y": {"O": {"number": 6.818, "median_distance_angstrom": 2.302}}, "Zr": {"O": {"number": 6.411, "median_distance_angstrom": 2.128}}}, "spectrum": {"note": "Near and below the gap it includes the defect states that so fast a quench leaves.", "photon_energy_ev": [4.1, 4.6, 5.1, 5.6, 6.1, 6.6, 7.1, 7.6, 8.1], "epsilon_2": [0.0, 0.001, 0.046, 0.519, 1.735, 3.496, 4.464, 4.69, 4.587]}, "notes_on_the_results": {"remarks": ["HSE06's highest filled and lowest empty levels at Γ, which may be a defect's, lie 4.98, 4.93, 4.41, 5.27 eV apart in the cells. It puts the six levels on each side of the gap 1.11 eV further apart, on average, than r²SCAN does.", "Tauc's line is fitted to the cells' mean r²SCAN spectrum of independent electrons, raised by that much, where α is 30,000 to 200,000 cm⁻¹. α first reaches 10,000 cm⁻¹ at 5.25 eV and 100,000 cm⁻¹ at 5.80 eV.", "The cells' own indices are 2.008, 2.020, 2.070, 2.037, and those cells' mean density is 5.623 g/cm³."]}, "run_times": ["melt and quench on the learned potential PET-MAD-S 1.6 (with VASP's single points, to correct its pressure), 6 runs (98 to 104 atoms): 3,625 to 7,490 s each on 4 vCPUs (AMD EPYC, Intel Xeon).", "r²SCAN+rVV10 relaxation in VASP, 6 runs (98 to 104 atoms): 635 to 1,349 s each on 16 vCPUs (AMD EPYC, Intel Xeon).", "r²SCAN response to a field in VASP, 4 runs (98 to 104 atoms): 2,151 to 4,198 s each on 16 vCPUs (AMD EPYC).", "r²SCAN+rVV10 force constants in VASP, 4 runs (98 to 104 atoms): 710 to 919 s each on 16 vCPUs (AMD EPYC).", "r²SCAN+rVV10 elastic constants in VASP, 6 runs (98 to 104 atoms): 783 to 1,534 s each on 16 vCPUs (AMD EPYC, Intel Xeon).", "HSE06 levels in VASP, 4 runs (98 to 104 atoms): 182 to 401 s each on 16 vCPUs (AMD EPYC, Intel Xeon).", "r²SCAN optical spectrum in VASP, 4 runs (98 to 104 atoms): 781 to 982 s each on 16 vCPUs (AMD EPYC).", "r²SCAN response to a field in VASP (again, by damped steps, as the Born charges had missed their sum rule) (104 atoms): 2,603 s on 16 vCPUs (AMD EPYC)."]}